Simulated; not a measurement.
{"formula": "Sc4AgGaAl2", "space_group": "R-3m", "property": "Bader charges", "method": {"name": "r²SCAN, with Bader's analysis of the density", "program": "our DFT code", "known_error": "In our tests on over 100 crystals, our DFT code's and VASP's mean charges of an element differed by 0.01 e in the median, and by about 0.3 e at most, in perchlorates, where our DFT code's match a calculation with all the electrons."}, "notes": ["A Bader charge is not an oxidation state: in a salt it's usually smaller, and in an alloy it also counts how the atoms share the space.", "Our own script averages the atoms' charges, and gives any maximum of the density on a bond between two like atoms of a non-metal or metalloid to those atoms.", "Electrons between the atoms, as in an electride, count as an atom's unless the density has a maximum there."], "values": {"mean_charges_e": {"Sc": 1.4, "Ag": -1.43, "Ga": -1.55, "Al": -1.3}, "mean_basin_volumes_Å3": {"Sc": 12.4, "Ag": 26.2, "Ga": 26.9, "Al": 26.4}}, "structure": {"cell": {"a": 4.789, "c": 23.502}, "sites": [["Sc", "6c", 0, 0, 0.1263], ["Sc", "6c", 0, 0, 0.3766], ["Ag", "3a", 0, 0, 0], ["Ga", "3b", 0, 0, 0.5], ["Al", "6c", 0, 0, 0.2527]], "relaxed_in": "r²SCAN", "starting_structure": "a calculated one from the Alexandria database"}, "ground_state": {"method": "r²SCAN", "program": "our DFT code", "energy_above_hull_meV_per_atom": 45, "magnetic_order": "none"}, "run_times": {"this_property": ["Our DFT code, r²SCAN single point with Bader charges (8 atoms, 784 k-points): 23 s on 4 vCPUs (AMD EPYC)."]}}